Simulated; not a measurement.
{"formula": "HfV2O7", "space_group": "Pa-3", "property": "relaxed structure and formation energy", "method": {"name": "r²SCAN", "program": "dft", "known_error": "On oxides and halides in our tests, it missed measured formation enthalpies by 0.07 eV per atom and volumes by 1% on average. Its competing phases and elements may have used one too. Put on one zero, their energies agreed within 0.13 meV per atom in nine of ten, but about one magnetic run in fifty ended in another state."}, "notes": ["A learned potential took the relaxation's first steps, and DFT finished it. No distortion of lower symmetry was looked for, except any that an order of spins or orbitals brings, so the crystal may be unstable against one.", "The values with spin–orbit coupling rest on a further run, with no atom moved. All the others leave it out.", "The hull is built from a list of measured and predicted phases of these elements, in the same method. Most of those were relaxed by a learned potential and then loosely by DFT, which in a few left the potential's cell as it was.", "In our tests the cohesive energies of 22 transition metals missed by 0.4 eV per atom on average, and a compound carries its elements' errors in proportion.", "A label such as O1 counts that element's sites, in the structure's order.", "The formation energy is relative to hcp Hf, bcc V and O₂ molecules.", "Our list of phases has no other structure of this formula, so none was compared.", "In our tests on thirteen oxides of pentavalent V, the gap in r²SCAN was from 13% narrower than the measured one to 30% wider, and more often wider."], "structure": {"cell": {"a": 8.874}, "sites": [["Hf", "4a", 0, 0, 0], ["V", "8c", 0.3854, 0.3854, 0.3854], ["O", "4b", 0.5, 0.5, 0.5], ["O", "24d", 0.0634, 0.7039, 0.4078]], "relaxed_in": "r²SCAN", "before_relaxation": {"source": "a calculated one from the Materials Project", "space_group": "Pa-3", "cell": {"a": 8.867}, "sites": [["Hf", "4a", 0, 0, 0], ["V", "8c", 0.3849, 0.3849, 0.3849], ["O", "4b", 0.5, 0.5, 0.5], ["O", "24d", 0.063, 0.7024, 0.4068]]}}, "values": {"formation_energy_eV_per_atom": -2.916, "energy_above_hull_meV_per_atom": 0, "cohesive_energy_eV_per_atom": 6.48, "band_gap_eV": 3.05, "gap_is_direct": false, "least_direct_gap_eV": 3.08, "density_g_per_cm3": 3.73, "volume_Å3_per_atom": 17.47, "magnetic_order": "none", "formation_energy_with_spin_orbit_eV_per_atom": -2.915, "band_gap_with_spin_orbit_eV": 3.04, "least_direct_gap_with_spin_orbit_eV": 3.07, "dimensions_of_bonding": 3, "is_polar": false, "nearest_neighbours_Å": {"V–O": 1.68, "Hf–O": 2.06}, "neighbours": {"Hf": "6 O at 2.06 Å [HfO₆ octahedron]", "V": "4 O (3 at 1.68 and 1 at 1.76 Å) [VO₄ tetrahedron]", "O1": "2 V at 1.76 Å (180° apart)", "O2": "1 V at 1.68 Å and 1 Hf at 2.06 Å (V–O–Hf 163°)"}, "shortest_distances_of_other_pairs_Å": {"V–V": 3.52, "Hf–V": 3.71}, "lowest_mixture_of_other_formulas": [{"formula": "V2O5", "space_group": "P4/n", "share_of_atoms": 0.7, "formation_energy_eV_per_atom": -2.478, "structure_is_from": "our own calculations"}, {"formula": "HfO2", "space_group": "P2_1/c", "share_of_atoms": 0.3, "formation_energy_eV_per_atom": -3.802, "structure_is_from": "the Materials Project"}], "energy_above_that_mixture_meV_per_atom": -41}, "measured": ["Measured: volume 16.77 Å³/atom (diffraction)."], "notes_on_the_results": {"notes": ["Through its 6 O, Hf shares corners with 6 V. Through its 4 O, V shares corners with 3 Hf and 1 V (V–O–V 180°).", "The V₂O₅ in the mixture lies 12 meV per atom below a measured form, which is in space group Pmmn (COD 2020756).", "The relaxed crystal is itself among the listed phases, one from the Materials Project, and the Materials Project or the COD lists a sample in its space group.", "No moments survive from a start with parallel spins.", "The band gap is indirect, from a point near k = (0.3, 0, 0) to Γ. At their nearest, the two edges' k-points lie 0.21 Å⁻¹ apart. The least direct gap lies at Γ. Here k is in the reciprocal axes of the conventional cell."]}, "run_times": {"relaxation_and_ground_state": ["The learned potential PET-OMat, first guess at the structure, which DFT may not use (40 atoms): 11 s on 4 vCPUs (AMD EPYC).", "r²SCAN single point, 2 runs (40 atoms): 10 s (54 k-points) and 13 s (3×3×3 k-mesh, spin-polarised) on 16 vCPUs (AMD EPYC).", "r²SCAN single point (40 atoms, 3×3×3 k-mesh): 18 s on 4 vCPUs (AMD EPYC).", "r²SCAN relaxation (40 atoms, 3×3×3 k-mesh, 6 steps): 13 s on 16 vCPUs (AMD EPYC).", "r²SCAN single point with band energies, 2 runs (40 atoms, 3×3×3 k-mesh): 11 s (bands at 15 k-points) and 19 s (bands at 32 k-points) on 16 vCPUs (AMD EPYC).", "r²SCAN+SOC single point with band energies (40 atoms, 3×3×3 k-mesh, bands at 10 k-points): 28 s on 16 vCPUs (AMD EPYC).", "Together these used 27 vCPU-minutes."]}}